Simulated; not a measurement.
{"formula": "MnCrS4", "space_group": "P2/m", "property": "Bader charges", "method": {"name": "r²SCAN+rVV10, with Bader's analysis of the density", "program": "our DFT code", "known_error": "In our tests on over 100 crystals, our DFT code's and VASP's mean charges of an element differed by 0.01 e in the median, and by about 0.3 e at most, in perchlorates, where our DFT code's match a calculation with all the electrons."}, "notes": ["A Bader charge is not an oxidation state: in a salt it's usually smaller, and in an alloy it also counts how the atoms share the space.", "Our own script averages the atoms' charges, and gives any maximum of the density on a bond between two like atoms of a non-metal or metalloid to those atoms.", "Electrons between the atoms, as in an electride, count as an atom's unless the density has a maximum there.", "The remaining notes are on the crystal's structure and ground state.", "Without a U, r²SCAN+rVV10 can turn an insulating sulfide or selenide with moments into a metal, as r²SCAN did GaV₄S₈ in our tests, though most such metals had no gap in HSE06 either.", "r²SCAN+rVV10 can give a metal moments that are too large, or that the real one lacks, and can choose the wrong order."], "values": {"mean_charges_e": {"Mn": 1.31, "Cr": 1.39, "S": -0.67}, "mean_basin_volumes_Å3": {"Mn": 9.0, "Cr": 9.1, "S": 21.7}}, "structure": {"cell": {"a": 5.829, "b": 3.378, "c": 5.33, "beta": 90.13}, "sites": [["Mn", "1a", 0, 0, 0], ["Cr", "1e", 0.5, 0.5, 0], ["S", "2m", 0.332, 0, 0.2485], ["S", "2n", 0.1628, 0.5, 0.7555]], "relaxed_in": "r²SCAN+rVV10", "starting_structure": "a calculated one from the Alexandria database"}, "ground_state": {"method": "r²SCAN+rVV10", "program": "our DFT code", "energy_above_hull_meV_per_atom": 56, "magnetic_order": "ferromagnetic"}, "run_times": {"this_property": ["Our DFT code, r²SCAN+rVV10 single point with Bader charges (6 atoms, 896 k-points, spin-polarised): 32 s on 16 vCPUs (Intel Xeon)."]}}